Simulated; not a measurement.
{"formula": "MnRh4", "space_group": "I4/m", "property": "relaxed structure and formation energy", "method": {"name": "r²SCAN", "program": "dft", "known_error": "On magnetic metals in our tests, it missed measured formation enthalpies by 0.08 eV per atom and volumes by 2% on average. Its competing phases and elements may have used one too. Put on one zero, their energies agreed within 0.13 meV per atom in nine of ten, but about one magnetic run in fifty ended in another state."}, "notes": ["A learned potential took the relaxation's first steps, and DFT finished it. No distortion of lower symmetry was looked for, except any that an order of spins or orbitals brings, so the crystal may be unstable against one.", "The hull is built from a list of measured and predicted phases of these elements, in the same method. Most of those were relaxed by a learned potential and then loosely by DFT, which in a few left the potential's cell as it was.", "In our tests the cohesive energies of 22 transition metals missed by 0.4 eV per atom on average, and a compound carries its elements' errors in proportion.", "The states at the Fermi level are averaged over about 0.1 eV.", "The formation energy is relative to antiferromagnetic δ-Mn (lower in r²SCAN than its usual form) and fcc Rh.", "Our list of phases has no other structure of this formula, so none was compared.", "r²SCAN can give a metal moments that are too large, or that the real one lacks, and can choose the wrong order."], "values": {"formation_energy_eV_per_atom": -0.175, "energy_above_hull_meV_per_atom": 13, "cohesive_energy_eV_per_atom": 5.17, "band_gap_eV": 0.0, "states_at_fermi_level_per_eV_per_atom": 1.15, "unenhanced_sommerfeld_coefficient_mJ_per_K2_per_mol_of_atoms": 2.71, "density_g_per_cm3": 11.29, "volume_Å3_per_atom": 13.73, "magnetic_order": "antiferromagnetic", "kind_of_order_is_decided_in_this_method": true, "net_moment_μB_per_formula_unit": 0.0, "dimensions_of_bonding": 3, "is_polar": false, "nearest_neighbours_Å": {"Mn–Rh": 2.67}, "neighbours": {"Mn": "12 Rh (4 at 2.67 and 8 at 2.70 Å) [cuboctahedron]", "Rh": "3 Mn (1 at 2.67 and 2 at 2.70 Å) and 9 Rh at 2.67 to 2.70 Å [cuboctahedron]"}, "shortest_distances_of_other_pairs_Å": {"Mn–Mn": 3.81}, "lowest_mixture_of_other_formulas": [{"formula": "MnRh7", "space_group": "Fm-3m", "share_of_atoms": 0.8, "formation_energy_eV_per_atom": -0.129, "structure_is_by_analogy": true}, {"formula": "MnRh", "space_group": "Pm-3m", "share_of_atoms": 0.2, "formation_energy_eV_per_atom": -0.42, "structure_is_from": "the Materials Project"}], "energy_above_that_mixture_meV_per_atom": 13}, "structure": {"cell": {"a": 6.003, "c": 3.81}, "sites": [["Mn", "2a", 0, 0, 0], ["Rh", "8h", 0.1987, 0.3976, 0]], "relaxed_in": "r²SCAN", "before_relaxation": {"source": "a calculated one from the Alexandria database", "space_group": "I4/m", "cell": {"a": 6.035, "c": 3.843}, "sites": [["Mn", "2a", 0, 0, 0], ["Rh", "8h", 0.1995, 0.3979, 0]]}}, "notes_on_the_results": {"notes": ["The relaxed crystal is itself among the listed phases, one from Alexandria."]}, "run_times": {"relaxation_and_ground_state": ["The learned potential PET-OMat, first guess at the structure, which DFT may not use (5 atoms): 8 s on 4 vCPUs (AMD EPYC).", "r²SCAN single point, 9 runs (spin-polarised): from 5 s (5 atoms, 160 k-points) to 56 s (20 atoms, 192 k-points, light settings) on 4 vCPUs, summing to 2.9 min.", "r²SCAN single point (10 atoms, 576 k-points, spin-polarised): 14 s on 16 vCPUs (AMD EPYC).", "r²SCAN relaxation, 2 runs (spin-polarised, 5 steps): 20 s (10 atoms, 252 k-points) and 28 s (5 atoms, 640 k-points) on 4 vCPUs (Intel Xeon).", "r²SCAN single point with band energies (10 atoms, 576 k-points, bands at 222 k-points, spin-polarised): 12 s on 16 vCPUs (AMD EPYC).", "Together these used 22 vCPU-minutes."]}}